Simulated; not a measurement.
{"material": "amorphous Sn₀.₇Zr₀.₃O₂ on Si", "family": "amorphous insulators on silicon, germanium and other cubic channels", "design": {"channel": "Si", "host": "Sn", "guest": "Zr", "share": 0.3, "nitrogen": 0}, "what": "one cell of amorphous Sn₀.₇Zr₀.₃O₂", "formula": "Sn25Zr11O72", "method": "Quenched from the melt with the learned potential PET-MAD, which also gave the vibrations, and relaxed with its cell in r²SCAN (our DFT code). The gap with vibrations is from one snapshot, so its difference from the gap at rest is noisy. A gap is at Γ. It passes over one filled level for every 20 anions, and up to as many empty ones that are spread over fewer than ten atoms. The optical permittivity is from r²SCAN in VASP.", "check_against_measurements": {"summary": "This method failed its check, against internal photoemission from one group on 12 channels and photoemission from seven groups on silicon. Between channels, a change in the insulator's conduction edge over the channel's valence edge was 0.68 eV off (root mean square), where 0.5 was allowed and predicting no change gives 0.70. A change of insulator was 0.69 eV off for electrons, against 0.64, and 0.87 for holes, against 0.92. Without silica, both were about twice as far off as predicting no change. Against internal photoemission, the conduction edges of insulators other than silica lay 0.5 eV too low on silicon, on average, and 0.5 eV too high on germanium. Barriers for holes were 0.7 eV too high on average, and Al₂O₃'s and HfO₂'s on silicon 0.9 to 2.3 eV too high. Nine of the alloy channels weren't compared, SiGe among them. The channel's gap, which the barrier for electrons subtracts, is unchecked, as are the density, the permittivity and the bonds.", "properties": {}}, "caveats": ["By our own rule, a cell is partly crystallised if its cations' strongest Bragg peak is over half a perfect crystal's. Glassy ones have 0.15 to 0.4 of it, and some lie between.", "The hybrid's gaps of these glasses can miss those of real films by about 2 eV either way. Silica's is 9.9 eV against a measured 8.9 (Afanas'ev and Stesmans, 2000)."], "quench_ps": 14.7, "partly_crystallised": false, "density_g_cm3": 6.169, "optical_permittivity_zz": 4.33, "gap_ev": {"r2scan": 2.137, "hse06": 3.15, "dielectric_dependent_pbe0": 3.711, "dielectric_dependent_pbe0_with_vibrations": 3.324}, "cations": {"Sn": {"anions_around": 5.76, "median_bond_angstrom": 2.06}, "Zr": {"anions_around": 7.091, "median_bond_angstrom": 2.171}}, "largest_force_left_ev_angstrom": 0.039, "structure_from_learned_potential": {"lattice_angstrom": [[11.313, 0.0, 0.0], [0.0, 11.313, 0.0], [0.0, 0.0, 11.313]], "sites_fractional": [["Zr", 0.4157, 0.2434, 0.1521], ["Sn", 0.5327, 0.7056, 0.3505], ["Zr", 0.2153, 0.9715, 0.1509], ["O", 0.4543, 0.4009, 0.3069], ["Sn", 0.9395, 0.763, 0.7884], ["O", 0.9127, 0.8168, 0.9588], ["Sn", 0.6667, 0.3993, 0.0769], ["O", 0.1859, 0.9332, 0.9596], ["O", 0.2332, 0.5417, 0.105], ["O", 0.2641, 0.7625, 0.7577], ["O", 0.5687, 0.5684, 0.4511], ["Sn", 0.5697, 0.9536, 0.079], ["O", 0.9882, 0.142, 0.7288], ["O", 0.7185, 0.8418, 0.1098], ["O", 0.1028, 0.2191, 0.9189], ["O", 0.8926, 0.9661, 0.5131], ["O", 0.6184, 0.9585, 0.9097], ["O", 0.914, 0.3609, 0.8775], ["Sn", 0.2135, 0.7504, 0.3404], ["Zr", 0.0506, 0.3529, 0.7682], ["Sn", 0.053, 0.8638, 0.5534], ["Sn", 0.1023, 0.264, 0.2999], ["O", 0.3094, 0.1056, 0.1239], ["O", 0.821, 0.904, 0.7507], ["Zr", 0.7525, 0.6683, 0.1646], ["O", 0.1076, 0.031, 0.5138], ["O", 0.5809, 0.0766, 0.4843], ["Sn", 0.9383, 0.2455, 0.0045], ["Sn", 0.2315, 0.5972, 0.8236], ["O", 0.1294, 0.5286, 0.6889], ["O", 0.9438, 0.7235, 0.5872], ["O", 0.7257, 0.715, 0.349], ["O", 0.439, 0.6763, 0.6147], ["O", 0.4076, 0.1717, 0.3275], ["O", 0.2145, 0.7865, 0.5254], ["Zr", 0.584, 0.193, 0.6039], ["O", 0.8373, 0.0249, 0.2462], ["Sn", 0.7882, 0.6601, 0.5128], ["O", 0.2077, 0.2705, 0.709], ["Sn", 0.4498, 0.0068, 0.3812], ["Zr", 0.6175, 0.1476, 0.8956], ["O", 0.923, 0.6648, 0.1552], ["O", 0.0551, 0.8461, 0.3711], ["O", 0.3522, 0.6732, 0.9497], ["O", 0.5963, 0.2769, 0.196], ["Zr", 0.6252, 0.4135, 0.3611], ["Sn", 0.0949, 0.0483, 0.844], ["O", 0.6342, 0.7285, 0.8634], ["O", 0.7044, 0.4994, 0.2248], ["O", 0.194, 0.7709, 0.1586], ["O", 0.1656, 0.4404, 0.8891], ["Sn", 0.3672, 0.3139, 0.4312], ["O", 0.3334, 0.2985, 0.9841], ["O", 0.4544, 0.8925, 0.7596], ["O", 0.7849, 0.2218, 0.5907], ["O", 0.2431, 0.0388, 0.7477], ["O", 0.4869, 0.8405, 0.4483], ["O", 0.7894, 0.4856, 0.4735], ["O", 0.3515, 0.9974, 0.5312], ["O", 0.3655, 0.6601, 0.294], ["O", 0.0143, 0.9129, 0.1444], ["Sn", 0.0476, 0.7453, 0.0638], ["O", 0.2537, 0.3209, 0.2186], ["O", 0.6744, 0.3086, 0.9284], ["Sn", 0.8819, 0.3254, 0.4743], ["Sn", 0.1315, 0.4873, 0.513], ["Sn", 0.3981, 0.6016, 0.1155], ["O", 0.3938, 0.2184, 0.5809], ["O", 0.5533, 0.3554, 0.5233], ["O", 0.7222, 0.0769, 0.06], ["O", 0.4076, 0.8885, 0.0535], ["O", 0.9984, 0.3779, 0.599], ["O", 0.6839, 0.7472, 0.6185], ["Sn", 0.7068, 0.5741, 0.8363], ["Zr", 0.9835, 0.0099, 0.348], ["Sn", 0.1923, 0.3815, 0.0558], ["O", 0.5763, 0.0155, 0.2461], ["O", 0.5522, 0.6898, 0.1718], ["O", 0.4905, 0.4524, 0.0744], ["O", 0.8135, 0.2833, 0.1249], ["O", 0.9379, 0.0698, 0.9594], ["O", 0.0438, 0.32, 0.1295], ["O", 0.5066, 0.1316, 0.0288], ["O", 0.0516, 0.8899, 0.7339], ["O", 0.3715, 0.4796, 0.7681], ["O", 0.9597, 0.1883, 0.3863], ["Sn", 0.3395, 0.85, 0.8951], ["Sn", 0.848, 0.0628, 0.6554], ["Sn", 0.7216, 0.1557, 0.228], ["Zr", 0.4795, 0.5136, 0.614], ["O", 0.0829, 0.6806, 0.8992], ["O", 0.6188, 0.4873, 0.7201], ["O", 0.6759, 0.0766, 0.7238], ["O", 0.8624, 0.608, 0.7717], ["O", 0.1262, 0.6102, 0.3931], ["O", 0.732, 0.5517, 0.008], ["Sn", 0.2368, 0.1243, 0.5906], ["Sn", 0.3465, 0.309, 0.8096], ["O", 0.1126, 0.0912, 0.2502], ["O", 0.2003, 0.2516, 0.4543], ["Sn", 0.8561, 0.9518, 0.0679], ["O", 0.7415, 0.2728, 0.3663], ["Zr", 0.3645, 0.8326, 0.6101], ["Zr", 0.641, 0.8605, 0.7554], ["O", 0.0271, 0.406, 0.3801], ["O", 0.3078, 0.9142, 0.2981], ["O", 0.4942, 0.2183, 0.7799], ["O", 0.3139, 0.4605, 0.5192]]}, "structure_after_r2scan": {"lattice_angstrom": [[11.464, 0.102, 0.06], [0.102, 10.557, -0.279], [0.06, -0.279, 11.403]], "sites_fractional": [["Zr", 0.404, 0.2638, 0.1674], ["Sn", 0.5492, 0.7071, 0.3298], ["Zr", 0.2225, 0.9738, 0.148], ["O", 0.4474, 0.4175, 0.3171], ["Sn", 0.944, 0.7401, 0.8176], ["O", 0.8986, 0.7605, 0.991], ["Sn", 0.6359, 0.4154, 0.0836], ["O", 0.1919, 0.9547, 0.9526], ["O", 0.1951, 0.545, 0.0863], ["O", 0.2779, 0.7687, 0.7498], ["O", 0.5926, 0.5953, 0.4603], ["Sn", 0.5602, 0.9158, 0.0943], ["O", 0.9726, 0.1251, 0.7291], ["O", 0.7328, 0.8492, 0.1203], ["O", 0.0748, 0.2401, 0.9113], ["O", 0.8996, 0.9404, 0.5124], ["O", 0.6133, 0.921, 0.9278], ["O", 0.8746, 0.348, 0.8706], ["Sn", 0.2375, 0.7493, 0.3504], ["Zr", 0.0278, 0.378, 0.7683], ["Sn", 0.0581, 0.8496, 0.552], ["Sn", 0.0981, 0.2851, 0.298], ["O", 0.2968, 0.1271, 0.1194], ["O", 0.8212, 0.8756, 0.7858], ["Zr", 0.7796, 0.668, 0.1519], ["O", 0.1042, 0.0289, 0.5077], ["O", 0.5719, 0.0887, 0.4979], ["Sn", 0.9098, 0.2388, 0.0072], ["Sn", 0.2356, 0.6009, 0.8116], ["O", 0.1223, 0.5454, 0.6809], ["O", 0.9577, 0.6775, 0.5352], ["O", 0.7366, 0.737, 0.3319], ["O", 0.501, 0.7254, 0.6513], ["O", 0.3967, 0.1904, 0.3378], ["O", 0.2286, 0.7856, 0.5304], ["Zr", 0.5985, 0.2092, 0.6237], ["O", 0.8557, 0.0377, 0.2298], ["Sn", 0.7815, 0.6697, 0.4878], ["O", 0.1804, 0.2798, 0.7104], ["Sn", 0.4534, 0.0199, 0.3845], ["Zr", 0.6056, 0.1267, 0.9056], ["O", 0.9431, 0.6256, 0.174], ["O", 0.0713, 0.8276, 0.3691], ["O", 0.347, 0.6796, 0.9443], ["O", 0.5885, 0.2863, 0.2033], ["Zr", 0.6206, 0.4125, 0.3661], ["Sn", 0.0934, 0.0491, 0.8337], ["O", 0.6514, 0.6466, 0.8044], ["O", 0.6635, 0.5338, 0.2301], ["O", 0.2201, 0.7605, 0.1636], ["O", 0.1459, 0.4574, 0.8808], ["Sn", 0.3646, 0.3553, 0.4547], ["O", 0.3208, 0.2929, 0.9571], ["O", 0.4559, 0.9247, 0.773], ["O", 0.7839, 0.2006, 0.5923], ["O", 0.2352, 0.0383, 0.7297], ["O", 0.4834, 0.8409, 0.4414], ["O", 0.7771, 0.4792, 0.4723], ["O", 0.3471, 0.0156, 0.5283], ["O", 0.3824, 0.6527, 0.2881], ["O", 0.0298, 0.8904, 0.1452], ["Sn", 0.0705, 0.6994, 0.0829], ["O", 0.2391, 0.3463, 0.206], ["O", 0.649, 0.3217, 0.9286], ["Sn", 0.8688, 0.3133, 0.4776], ["Sn", 0.0736, 0.5224, 0.5094], ["Sn", 0.3627, 0.6232, 0.1108], ["O", 0.3755, 0.2496, 0.6045], ["O", 0.548, 0.3596, 0.519], ["O", 0.7557, 0.0953, 0.0327], ["O", 0.3909, 0.8993, 0.0568], ["O", 0.9793, 0.3849, 0.5983], ["O", 0.7176, 0.7963, 0.599], ["Sn", 0.7398, 0.4809, 0.8371], ["Zr", 0.9914, 0.001, 0.3432], ["Sn", 0.1731, 0.3596, 0.0329], ["O", 0.5857, 0.0179, 0.2474], ["O", 0.5397, 0.7352, 0.1533], ["O", 0.4586, 0.4586, 0.0856], ["O", 0.7955, 0.3135, 0.1287], ["O", 0.9631, 0.0525, 0.964], ["O", 0.0308, 0.3049, 0.127], ["O", 0.5128, 0.1259, 0.0476], ["O", 0.0437, 0.8646, 0.729], ["O", 0.3825, 0.4848, 0.7741], ["O", 0.97, 0.1873, 0.3921], ["Sn", 0.34, 0.868, 0.8919], ["Sn", 0.839, 0.0273, 0.6633], ["Sn", 0.7188, 0.1558, 0.2119], ["Zr", 0.512, 0.5367, 0.6372], ["O", 0.099, 0.7027, 0.9055], ["O", 0.6434, 0.4118, 0.7046], ["O", 0.6781, 0.0576, 0.7348], ["O", 0.8955, 0.5615, 0.7846], ["O", 0.1802, 0.5771, 0.3882], ["O", 0.7309, 0.5501, 0.0093], ["Sn", 0.2202, 0.1428, 0.5803], ["Sn", 0.3439, 0.3002, 0.7843], ["O", 0.1192, 0.0923, 0.2593], ["O", 0.1959, 0.2933, 0.4555], ["Sn", 0.8737, 0.9401, 0.0648], ["O", 0.7369, 0.2604, 0.3643], ["Zr", 0.3739, 0.8547, 0.6153], ["Zr", 0.6335, 0.8209, 0.7577], ["O", 0.9929, 0.4231, 0.3751], ["O", 0.3164, 0.9238, 0.2968], ["O", 0.4962, 0.2019, 0.7833], ["O", 0.3679, 0.519, 0.5478]]}, "run_times": ["r²SCAN and HSE06 on the channel's crystal in our DFT code (8 atoms): 26 s on 16 vCPUs (Intel Xeon).", "melt, quench and vibrations of the glass with PET-MAD, 6 runs (108 atoms): 1,077 to 2,449 s each on 4 vCPUs (AMD EPYC, Intel Xeon).", "r²SCAN relaxation of the glass in our DFT code, 6 runs (108 atoms): 269 to 759 s each on 16 vCPUs (AMD EPYC, Intel Xeon).", "levels of the glass in our DFT code, once with HSE06 and twice with dielectric-dependent PBE0, 6 runs (108 atoms): 345 to 586 s each on 16 vCPUs (AMD EPYC, Intel Xeon).", "melt and quench of the insulator on the channel with PET-MAD, 10 runs (224 atoms): 591 to 1,166 s each on 16 vCPUs (AMD EPYC, Intel Xeon).", "r²SCAN relaxation of the stack in our DFT code, 10 runs (224 atoms): 145 to 538 s each on 16 vCPUs (AMD EPYC, Intel Xeon)."]}